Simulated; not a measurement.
{"formula": "GeSe", "space_group": "Fm-3m", "property": "pair of antisites", "of": {"defect": "Ge and Se on each other's sites", "charge": 0}, "method": {"name": "r²SCAN supercell, relaxed in a fixed cell", "program": "dft", "known_error": "It wasn't checked against measurement; in seven tests a larger cell changed it by up to 0.34 eV, and may change it by more where the two atoms aren't neighbours or leave their sites."}, "notes": ["The remaining notes are on the crystal's structure and ground state.", "A real form can lie above another if it is made at high pressure or temperature. DFT can also misrank two forms, as r²SCAN puts rutile above anatase, and hcp Co above bcc."], "caution": "The crystal's structure or ground state is in some doubt; see the notes after the results.", "structure": {"cell": {"a": 5.619}, "sites": [["Ge", "4a", 0, 0, 0], ["Se", "4b", 0.5, 0.5, 0.5]], "relaxed_in": "r²SCAN", "starting_structure": "a calculated one from the Materials Project"}, "values": {"energy_to_exchange_two_nearby_atoms_eV": null}, "ground_state": {"method": "r²SCAN", "program": "dft", "energy_above_hull_meV_per_atom": 100, "magnetic_order": "none"}, "notes_on_the_results": {"notes": ["Its energy isn't settled. The crystal itself has a lower form, into which the defect lets it relax. With both atoms back on their own sites, the supercell of 64 atoms relaxes to 14 meV per atom under the crystal, or 0.89 eV in all. There Ge has moved furthest, by 0.13 Å, and to within 0.1 Å the space group is I4mm. In a supercell of 64 atoms that repeats every 11.2 Å, the calculation gave 1.46 eV for the exchange of Ge–Se (2.81 Å). The swap is set against the supercell relaxed without it, which lies 0.89 eV under the undistorted crystal. A lone swap's energy in this crystal may be very different, so nothing here counts as a value. A learned potential (PET-OMat) finds the crystal itself ready to distort, as DFT does, so DFT started from the undistorted crystal. Other minima weren't looked for, and one may be lower.", "The remaining notes are on the crystal's structure and ground state.", "Another structure of this formula, one from Alexandria in space group R-3m, whose strongest bonds, judged by their lengths, form layers, lies 97 meV per atom below the crystal.", "Another structure of this formula, a measured one (COD 1528768) in space group Pnma, whose strongest bonds, judged by their lengths, form layers, lies 64 meV per atom below the crystal.", "The ground state's bands, in r²SCAN, touch or overlap only slightly, and that functional can close a real gap."]}, "run_times": {"this_property": ["The learned potential PET-OMat, relaxations of a supercell with an antisite pair (64 atoms, 1 defect position): 31 s on 16 vCPUs (Intel Xeon).", "r²SCAN relaxation in a fixed cell, 2 runs (64 atoms, 2×2×2 k-mesh): 64 s (5 steps) and 67 s (7 steps) on 16 vCPUs (AMD EPYC).", "r²SCAN single point, 4 runs (64 atoms): from 52 s (2×2×2 k-mesh, spin-polarised) to 72 s (32 k-points) on 16 vCPUs (AMD EPYC), summing to 4.2 min.", "r²SCAN single point, 2 runs (2 atoms): 5 s (256 k-points) and 6 s (1,024 k-points) on 4 vCPUs (AMD EPYC).", "Together these used 1.9 vCPU-hours.", "Its runs, timed or not, include those on the perfect crystal."]}}